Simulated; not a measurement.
{"formula": "TlGaTe2", "space_group": "I4/mcm", "property": "the elastic constants, and the bulk, shear and Young's moduli, in a hybrid", "method": {"name": "small strains in a hybrid, starting from the crystal as relaxed in r²SCANh", "program": "dft", "run_in": "r²SCANh", "as_run": ["The DFT code strained the relaxed crystal in r²SCANh. Its stresses are corrected for a coarse k-mesh by runs of r²SCAN."], "in_general": "The crystal is strained slightly along each independent direction, in the hybrid that relaxed it and its own magnetic order. Each cell's atoms are relaxed on a coarse k-mesh, and r²SCAN's change of stress on a fine one corrects for that, except in a magnetic or correlated insulator, or where a strain nearly closes r²SCAN's gap. The moduli are Hill's means at 0 K. The DFT code relaxes the crystal and each strained cell's atoms, and gives the stresses. Our own scripts combine them and fit the constants."}, "notes": ["The DFT code strained the relaxed crystal in r²SCANh. Its stresses are corrected for a coarse k-mesh by runs of r²SCAN."], "values": {"bulk_modulus_in_GPa": 25, "shear_modulus_in_GPa": 15, "Young's_modulus_in_GPa": 37}, "structure": {"cell": {"a": 8.591, "c": 6.873}, "sites": [["Tl", "4a", 0, 0, 0.25], ["Ga", "4b", 0, 0.5, 0.25], ["Te", "8h", 0.1656, 0.6656, 0]], "relaxed_in": "r²SCANh", "starting_structure": "a measured one from the Crystallography Open Database"}, "notes_on_the_results": {"notes": ["Elastic constants in GPa (atoms relaxed under strains of about 1%, x along a and y in the plane of a and b): C₁₁ = 37.7, C₁₂ = 17.4, C₁₃ = 13.7, C₃₃ = 69.5, C₄₄ = 15.0, C₆₆ = 12.5.", "A polycrystal, by Hill's mean: bulk modulus 25.4 GPa, shear modulus 14.6 GPa, Young's modulus 36.7 GPa, Poisson's ratio 0.26.", "Held at the hybrid's lattice and not its own, and with its atoms relaxed, r²SCAN gives a bulk modulus of 25.5 GPa and a shear modulus of 14.4 GPa."]}, "run_times": {"this_calculation": ["r²SCAN relaxation in a fixed cell for the elastic constants, 5 runs (8 atoms, 192 k-points): from 8 s (3 steps) to 14 s (4 steps) on 16 vCPUs (AMD EPYC), summing to 51 s.", "r²SCANh relaxation in a fixed cell for the elastic constants, 4 runs (8 atoms, 45 k-points, 1 step): 14 to 43 s each on 16 vCPUs, summing to 2.1 min.", "r²SCAN single point for the elastic constants, 8 runs (8 atoms): from 6 s (45 k-points) to 12 s (192 k-points) on 4 vCPUs (AMD EPYC), summing to 68 s.", "Together these used 52 vCPU-minutes."]}}